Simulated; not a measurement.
{"formula": "Ba4Zr3TiO12", "space_group": "I4mm", "property": "barrier to an ion's migration", "of": {"ion": "Ba", "charge": 2, "mechanism": "vacancy", "path": "the easiest"}, "method": {"name": "r²SCAN in a supercell, on paths from nudged elastic bands in the learned potential PET-MAD", "program": "The DFT code, with UPET 0.3.1 and ASE 3.30 for the paths", "known_error": "For doubly charged ions in crystals without moments we have compared only four barriers with measurements, which plain r²SCAN missed by 0.1 to 0.3 eV, three of them too low; the highest of those barriers is about 2.7 eV."}, "notes": ["The barrier is the least energy, above the lowest form of one isolated vacancy, at which the hops that were found join into an endless path. The energy to make the vacancy, its binding to other defects, and zero-point motion are left out.", "The supercell has 80 atoms and repeats every 11.7 Å, with the crystal's lattice held. The vacancy is made by removing Ba²⁺, against a uniform background charge, so no polaron goes with it.", "The potential's own values and the size corrections come from structures that the learned potential PET-MAD relaxed and DFT didn't. The potential was trained on r²SCAN, and has no notion of charge.", "Each energy has its own size correction, for the strain between the defect and its periodic copies, which the potential finds in a cell of 320 atoms. By a sum over point charges, the charge's interaction with its copies makes the barrier too high by about 0.8 eV divided by the static permittivity, which wasn't calculated.", "Fixed settings of the search for hops, unless a run says otherwise: BFGS relaxes the defect's forms to 0.015 eV/Å or for 150 steps, whichever comes first. A band starts with 5 to 9 images between its ends, and has springs of 1 eV/Å² and the improved tangent. FIRE moves it to 0.3 eV/Å or for 25 steps, and then, with its top image climbing and looser limits for the others, to 0.04 eV/Å or for 80 steps. A band that passes a resting place is split there. A top image that hasn't settled is then moved on its own, by BFGS. A hop is given up if its ends relax to other places, if over 0.12 eV/Å is left on its top image, or if an atom jumps over 2.2 Å between images. In a larger cell BFGS relaxes each form and saddle to 0.01 eV/Å or for 110 steps, with a saddle kept from moving along its band. Any band still running 120 minutes into the search is stopped, and so is any relaxation at 180 minutes.", "Fixed settings of DFT's correction of a hop: it takes up to 10 quasi-Newton steps, which start from the potential's force constants and move no atom over 0.2 Å. They end once the next is predicted to change the energy by under 0.02 eV, or 0.06 after the last that is allowed, and that change is added. A saddle whose first forces reach 0.15 eV/Å (rms) is also tested by a step off it, if any step is left.", "The remaining notes are on the crystal's structure and ground state.", "In a wide-gap oxide of Ti, V, Nb, Ta, Mo or W, the gap in r²SCAN is typically 0 to 15% below the measured edge of absorption, by our tests."], "caution": "Some of these results are doubtful; see the notes after them.", "values": {"barrier_eV": 3.99, "path_crosses_the_crystal": "in the ab plane", "hops_calculated_in_DFT": [{"between": "two Ba sites", "length_Å": 4.14, "direction": "along a", "saddle_above_the_lowest_form_eV": 3.96}, {"between": "two Ba sites", "length_Å": 4.16, "direction": "along a", "saddle_above_the_lowest_form_eV": 3.99}, {"between": "two Ba sites", "length_Å": 4.16, "direction": "along c", "saddle_above_the_lowest_form_eV": 4.0}], "neighbours_of_the_moving_ion": {"at_the_limiting_saddle": "4 O at 2.36 to 2.55 Å and 1 Ti at 2.98 Å", "nearest_other_atom_there": "Zr at 3.14 Å", "nearest_O_there_had_they_not_moved": "1.82 to 2.35 Å", "nearest_O_when_it_is_on_its_lattice_site": "12 at 2.91 to 2.97 Å"}, "size_correction_in_the_barrier_eV": -0.26, "by_the_learned_potential_alone": {"barrier_eV": 3.91, "energies_along_the_limiting_hop_without_size_correction_eV": [0.0, 0.32, 1.59, 3.28, 4.17, 3.23, 1.47, 0.25, 0.0], "limiting_hop_bows_by_Å": 0.4}}, "structure": {"cell": {"a": 8.302, "c": 8.323}, "sites": [["Ba", "8c", 0.2495, 0.2495, 0], ["Zr", "2a", 0, 0, 0.2465], ["Zr", "4b", 0, 0.5, 0.2521], ["Ti", "2a", 0, 0, 0.7446], ["O", "2a", 0, 0, -0.0012], ["O", "2a", 0, 0, 0.5141], ["O", "4b", 0, 0.5, 0.0032], ["O", "8d", 0.2421, 0, 0.7533], ["O", "8d", 0.25, 0, 0.2558]], "relaxed_in": "r²SCAN", "starting_structure": "an ordered model of a disordered alloy, made by putting other elements into a structure from the Materials Project or the Crystallography Open Database and relaxing it with the learned potential PET-OMat"}, "ground_state": {"method": "r²SCAN", "program": "dft", "energy_above_hull_meV_per_atom": 10, "magnetic_order": "none"}, "notes_on_the_results": {"notes": ["On the potential's vacancy and saddle, r²SCAN found forces of 0.10 eV/Å (rms). Relaxing them in r²SCAN moved atoms by up to 0.06 Å. That took 1 step for the vacancy and 1 step for the saddle.", "Joining hops into one network in all three directions takes 4.00 eV, by a calculation that rests partly on structures which only the potential relaxed.", "The potential's own barrier is rough, as any over 3 eV is, since a potential learns few cells that are so squeezed.", "In the supercell the potential has 4.17 eV for the saddle that limits its own easiest path, and on the same structures, with no atom moved, a second potential, PET-OMat, has 4.18 eV.", "The search follows a limited number of forms and hops, and can miss a lower path. Of 8 candidate hops, 3 were followed to a saddle."]}, "run_times": {"this_property": ["The learned potential PET-MAD, relaxations and nudged elastic bands for a vacancy's hops (79 atoms, at least 3 paths, minima and saddles relaxed again with 319 atoms): 5.8 min on 16 vCPUs (Intel Xeon).", "The learned potential PET-MAD, finite-difference Hessian to precondition DFT's steps, 4 runs (79 atoms): 79 to 98 s each on 4 vCPUs, summing to 6.0 min.", "r²SCAN single point, 9 runs (79 atoms, 1 k-point, charged cell): 24 to 33 s each on 4 vCPUs (AMD EPYC), summing to 4.2 min.", "Together these used 2.2 vCPU-hours."]}}